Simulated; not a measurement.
{"series": "dissociative adsorption, as the site changes (reaction: SiH₃CH₃(g) → SiH₂CH₃* + H*; crystal: Si; face: (001)-2×1 with rebonded SB steps; cover of the other sites: H)", "what_changes": "the site", "about": "These values are gathered from the members' own records, and the series may have further members that aren't given here. A pair of members is compared in the methods that have both. The methods disagree on it if two put it in opposite orders, each by more than any stated margin, and it's otherwise too close to tell if one is within that margin. Signs are counted likewise. A percentage is null where the mean size is within the margin. Agreement between methods doesn't show that they're right.", "quantities": [{"quantity": "the barrier from the lowest earlier minimum on the surface to the saddle, in eV", "methods_and_checks": [{"for": ["at the two atoms of the upper terrace's last dimer (bare Si and bare Si)"], "about": "Plane-wave PAW DFT on slabs in the DFT code, with no zero-point terms. A learned potential proposed the structures, r²SCAN+rVV10 converged them, and any other method is a single point on those. This sort of step missed our check against measurements. Against 3 measured activation energies of hydrides' and HCl's sticking on Si(001) and Ge(001), with zero-point terms added and the lowest of our mechanisms for each, r²SCAN+rVV10 was off by 0.33 eV on average (98% of their mean size), and too low in each. On the same structures the error was 0.26 eV (77%) in HSE06-D3(BJ), 0.21 eV (62%) in rev-vdW-DF2, 0.19 eV (57%) in RPBE. An apparent activation energy of sticking is only a rough measure of the saddle's energy from the gas. RPBE has no dispersion term, so can put a state that dispersion binds, as it does a large adsorbed molecule, far too high. The methods' agreement is therefore also counted without it. A value “on a cluster” is a hybrid's on the slab, corrected to the named method on a cluster that is cut from it, and so isn't independent of that hybrid's."}, {"for": ["at two neighbouring rebonded atoms at a step's foot (bare Si and bare Si)"], "about": "Plane-wave PAW DFT on slabs in the DFT code, with no zero-point terms. A learned potential proposed the structures, r²SCAN+rVV10 converged them, and any other method is a single point on those. This sort of step missed our check against measurements. Against 3 measured activation energies of hydrides' and HCl's sticking on Si(001) and Ge(001), with zero-point terms added and the lowest of our mechanisms for each, r²SCAN+rVV10 was off by 0.33 eV on average (98% of their mean size), and too low in each. On the same structures the error was 0.26 eV (77%) in HSE06-D3(BJ), 0.21 eV (62%) in rev-vdW-DF2, 0.19 eV (57%) in RPBE. An apparent activation energy of sticking is only a rough measure of the saddle's energy from the gas. RPBE has no dispersion term, so can put a state that dispersion binds, as it does a large adsorbed molecule, far too high. The methods' agreement is therefore also counted without it."}], "members": [{"member": "at the two atoms of the upper terrace's last dimer (bare Si and bare Si)", "r²SCAN+rVV10": 0.17, "CCSD(T) on a cluster": 0.25, "HSE06-D3(BJ)": 0.15, "rev-vdW-DF2": 0.23, "RPBE": 0.2, "ωB97M-V on a cluster": 0.24}, {"member": "at two neighbouring rebonded atoms at a step's foot (bare Si and bare Si)", "note": "Its own record lists a doubt. Its saddle is very loose, or another motion's.", "r²SCAN+rVV10": 0.08, "HSE06-D3(BJ)": 0.12, "rev-vdW-DF2": 0.09, "RPBE": 0.01}], "agreement": {"margin": 0.03, "all methods but CCSD(T) on a cluster and RPBE and ωB97M-V on a cluster": {"on_each_member's_sign": {"agree": 2, "disagree": 0}, "on_each_pair's_order": {"agree": 0, "disagree": 0, "too_close_to_tell": 1}}, "all methods": {"on_each_member's_sign": {"agree": 1, "disagree": 0, "too_close_to_tell": 1}, "on_each_pair's_order": {"agree": 0, "disagree": 0, "too_close_to_tell": 1}}, "HSE06-D3(BJ) against r²SCAN+rVV10": {"on_each_member's_sign": {"agree": 2, "disagree": 0}, "on_each_pair's_order": {"agree": 0, "disagree": 0, "too_close_to_tell": 1}, "mean_difference": 0.01, "mean_absolute_difference_as_percent_of_the_mean_size": 24.0, "mean_absolute_difference_in_changes_between_members_as_percent_of_their_mean_size": 66.7}, "rev-vdW-DF2 against r²SCAN+rVV10": {"on_each_member's_sign": {"agree": 2, "disagree": 0}, "on_each_pair's_order": {"agree": 1, "disagree": 0}, "mean_difference": 0.035, "mean_absolute_difference_as_percent_of_the_mean_size": 28.0, "mean_absolute_difference_in_changes_between_members_as_percent_of_their_mean_size": 55.6}, "RPBE against r²SCAN+rVV10": {"on_each_member's_sign": {"agree": 1, "disagree": 0, "too_close_to_tell": 1}, "on_each_pair's_order": {"agree": 1, "disagree": 0}, "mean_difference": -0.02, "mean_absolute_difference_as_percent_of_the_mean_size": 40.0, "mean_absolute_difference_in_changes_between_members_as_percent_of_their_mean_size": 111.1}}}, {"quantity": "the largest rise on the whole way from the reactants to the products, any desorption included, in eV", "methods_and_checks": [{"for": ["at the two atoms of the upper terrace's last dimer (bare Si and bare Si)"], "about": "Plane-wave PAW DFT on slabs in the DFT code, with no zero-point terms. A learned potential proposed the structures, r²SCAN+rVV10 converged them, and any other method is a single point on those. This sort of step missed our check against measurements. Against 3 measured activation energies of hydrides' and HCl's sticking on Si(001) and Ge(001), with zero-point terms added and the lowest of our mechanisms for each, r²SCAN+rVV10 was off by 0.33 eV on average (98% of their mean size), and too low in each. On the same structures the error was 0.26 eV (77%) in HSE06-D3(BJ), 0.21 eV (62%) in rev-vdW-DF2, 0.19 eV (57%) in RPBE. An apparent activation energy of sticking is only a rough measure of the saddle's energy from the gas. RPBE has no dispersion term, so can put a state that dispersion binds, as it does a large adsorbed molecule, far too high. The methods' agreement is therefore also counted without it. A value “on a cluster” is a hybrid's on the slab, corrected to the named method on a cluster that is cut from it, and so isn't independent of that hybrid's."}, {"for": ["at two neighbouring rebonded atoms at a step's foot (bare Si and bare Si)"], "about": "Plane-wave PAW DFT on slabs in the DFT code, with no zero-point terms. A learned potential proposed the structures, r²SCAN+rVV10 converged them, and any other method is a single point on those. This sort of step missed our check against measurements. Against 3 measured activation energies of hydrides' and HCl's sticking on Si(001) and Ge(001), with zero-point terms added and the lowest of our mechanisms for each, r²SCAN+rVV10 was off by 0.33 eV on average (98% of their mean size), and too low in each. On the same structures the error was 0.26 eV (77%) in HSE06-D3(BJ), 0.21 eV (62%) in rev-vdW-DF2, 0.19 eV (57%) in RPBE. An apparent activation energy of sticking is only a rough measure of the saddle's energy from the gas. RPBE has no dispersion term, so can put a state that dispersion binds, as it does a large adsorbed molecule, far too high. The methods' agreement is therefore also counted without it."}], "members": [{"member": "at the two atoms of the upper terrace's last dimer (bare Si and bare Si)", "r²SCAN+rVV10": 0.17, "CCSD(T) on a cluster": 0.25, "HSE06-D3(BJ)": 0.15, "rev-vdW-DF2": 0.23, "RPBE": 0.26, "ωB97M-V on a cluster": 0.24}, {"member": "at two neighbouring rebonded atoms at a step's foot (bare Si and bare Si)", "note": "Its own record lists a doubt. Its saddle is very loose, or another motion's.", "r²SCAN+rVV10": 0.08, "HSE06-D3(BJ)": 0.12, "rev-vdW-DF2": 0.09, "RPBE": 0.12}], "agreement": {"margin": 0.03, "all methods but CCSD(T) on a cluster and RPBE and ωB97M-V on a cluster": {"on_each_member's_sign": {"agree": 2, "disagree": 0}, "on_each_pair's_order": {"agree": 0, "disagree": 0, "too_close_to_tell": 1}}, "all methods": {"on_each_member's_sign": {"agree": 2, "disagree": 0}, "on_each_pair's_order": {"agree": 0, "disagree": 0, "too_close_to_tell": 1}}, "HSE06-D3(BJ) against r²SCAN+rVV10": {"on_each_member's_sign": {"agree": 2, "disagree": 0}, "on_each_pair's_order": {"agree": 0, "disagree": 0, "too_close_to_tell": 1}, "mean_difference": 0.01, "mean_absolute_difference_as_percent_of_the_mean_size": 24.0, "mean_absolute_difference_in_changes_between_members_as_percent_of_their_mean_size": 66.7}, "rev-vdW-DF2 against r²SCAN+rVV10": {"on_each_member's_sign": {"agree": 2, "disagree": 0}, "on_each_pair's_order": {"agree": 1, "disagree": 0}, "mean_difference": 0.035, "mean_absolute_difference_as_percent_of_the_mean_size": 28.0, "mean_absolute_difference_in_changes_between_members_as_percent_of_their_mean_size": 55.6}, "RPBE against r²SCAN+rVV10": {"on_each_member's_sign": {"agree": 2, "disagree": 0}, "on_each_pair's_order": {"agree": 1, "disagree": 0}, "mean_difference": 0.065, "mean_absolute_difference_as_percent_of_the_mean_size": 52.0, "mean_absolute_difference_in_changes_between_members_as_percent_of_their_mean_size": 55.6}}}, {"quantity": "the saddle's energy from the gas, in eV", "methods_and_checks": [{"for": ["at the two atoms of the upper terrace's last dimer (bare Si and bare Si)"], "about": "Plane-wave PAW DFT on slabs in the DFT code, with no zero-point terms. A learned potential proposed the structures, r²SCAN+rVV10 converged them, and any other method is a single point on those. This sort of step missed our check against measurements. Against 3 measured activation energies of hydrides' and HCl's sticking on Si(001) and Ge(001), with zero-point terms added and the lowest of our mechanisms for each, r²SCAN+rVV10 was off by 0.33 eV on average (98% of their mean size), and too low in each. On the same structures the error was 0.26 eV (77%) in HSE06-D3(BJ), 0.21 eV (62%) in rev-vdW-DF2, 0.19 eV (57%) in RPBE. An apparent activation energy of sticking is only a rough measure of the saddle's energy from the gas. RPBE has no dispersion term, so can put a state that dispersion binds, as it does a large adsorbed molecule, far too high. The methods' agreement is therefore also counted without it. A value “on a cluster” is a hybrid's on the slab, corrected to the named method on a cluster that is cut from it, and so isn't independent of that hybrid's."}, {"for": ["at two neighbouring rebonded atoms at a step's foot (bare Si and bare Si)"], "about": "Plane-wave PAW DFT on slabs in the DFT code, with no zero-point terms. A learned potential proposed the structures, r²SCAN+rVV10 converged them, and any other method is a single point on those. This sort of step missed our check against measurements. Against 3 measured activation energies of hydrides' and HCl's sticking on Si(001) and Ge(001), with zero-point terms added and the lowest of our mechanisms for each, r²SCAN+rVV10 was off by 0.33 eV on average (98% of their mean size), and too low in each. On the same structures the error was 0.26 eV (77%) in HSE06-D3(BJ), 0.21 eV (62%) in rev-vdW-DF2, 0.19 eV (57%) in RPBE. An apparent activation energy of sticking is only a rough measure of the saddle's energy from the gas. RPBE has no dispersion term, so can put a state that dispersion binds, as it does a large adsorbed molecule, far too high. The methods' agreement is therefore also counted without it."}], "members": [{"member": "at the two atoms of the upper terrace's last dimer (bare Si and bare Si)", "r²SCAN+rVV10": -0.16, "CCSD(T) on a cluster": 0.05, "HSE06-D3(BJ)": -0.27, "rev-vdW-DF2": -0.1, "RPBE": 0.26, "ωB97M-V on a cluster": -0.16}, {"member": "at two neighbouring rebonded atoms at a step's foot (bare Si and bare Si)", "note": "Its own record lists a doubt. Its saddle is very loose, or another motion's.", "r²SCAN+rVV10": -0.23, "HSE06-D3(BJ)": -0.34, "rev-vdW-DF2": -0.44, "RPBE": 0.12}], "agreement": {"margin": 0.03, "all methods but CCSD(T) on a cluster and RPBE and ωB97M-V on a cluster": {"on_each_member's_sign": {"agree": 2, "disagree": 0}, "on_each_pair's_order": {"agree": 1, "disagree": 0}}, "all methods": {"on_each_member's_sign": {"agree": 0, "disagree": 2}, "on_each_pair's_order": {"agree": 1, "disagree": 0}}, "HSE06-D3(BJ) against r²SCAN+rVV10": {"on_each_member's_sign": {"agree": 2, "disagree": 0}, "on_each_pair's_order": {"agree": 1, "disagree": 0}, "mean_difference": -0.11, "mean_absolute_difference_as_percent_of_the_mean_size": 56.4, "mean_absolute_difference_in_changes_between_members_as_percent_of_their_mean_size": 0.0}, "rev-vdW-DF2 against r²SCAN+rVV10": {"on_each_member's_sign": {"agree": 2, "disagree": 0}, "on_each_pair's_order": {"agree": 1, "disagree": 0}, "mean_difference": -0.075, "mean_absolute_difference_as_percent_of_the_mean_size": 69.2, "mean_absolute_difference_in_changes_between_members_as_percent_of_their_mean_size": 385.7}, "RPBE against r²SCAN+rVV10": {"on_each_member's_sign": {"agree": 0, "disagree": 2}, "on_each_pair's_order": {"agree": 1, "disagree": 0}, "mean_difference": 0.385, "mean_absolute_difference_as_percent_of_the_mean_size": 197.4, "mean_absolute_difference_in_changes_between_members_as_percent_of_their_mean_size": 100.0}}}, {"quantity": "the adsorption energy, in eV", "methods_and_checks": [{"for": ["at the two atoms of the upper terrace's last dimer (bare Si and bare Si)"], "about": "Plane-wave PAW DFT on slabs in the DFT code, with no zero-point terms. A learned potential proposed the structures, r²SCAN+rVV10 converged them, and any other method is a single point on those. This sort of step missed our check against measurements. Against 3 measured activation energies of hydrides' and HCl's sticking on Si(001) and Ge(001), with zero-point terms added and the lowest of our mechanisms for each, r²SCAN+rVV10 was off by 0.33 eV on average (98% of their mean size), and too low in each. On the same structures the error was 0.26 eV (77%) in HSE06-D3(BJ), 0.21 eV (62%) in rev-vdW-DF2, 0.19 eV (57%) in RPBE. An apparent activation energy of sticking is only a rough measure of the saddle's energy from the gas. RPBE has no dispersion term, so can put a state that dispersion binds, as it does a large adsorbed molecule, far too high. The methods' agreement is therefore also counted without it. A value “on a cluster” is a hybrid's on the slab, corrected to the named method on a cluster that is cut from it, and so isn't independent of that hybrid's."}, {"for": ["at two neighbouring rebonded atoms at a step's foot (bare Si and bare Si)"], "about": "Plane-wave PAW DFT on slabs in the DFT code, with no zero-point terms. A learned potential proposed the structures, r²SCAN+rVV10 converged them, and any other method is a single point on those. This sort of step missed our check against measurements. Against 3 measured activation energies of hydrides' and HCl's sticking on Si(001) and Ge(001), with zero-point terms added and the lowest of our mechanisms for each, r²SCAN+rVV10 was off by 0.33 eV on average (98% of their mean size), and too low in each. On the same structures the error was 0.26 eV (77%) in HSE06-D3(BJ), 0.21 eV (62%) in rev-vdW-DF2, 0.19 eV (57%) in RPBE. An apparent activation energy of sticking is only a rough measure of the saddle's energy from the gas. RPBE has no dispersion term, so can put a state that dispersion binds, as it does a large adsorbed molecule, far too high. The methods' agreement is therefore also counted without it."}], "members": [{"member": "at the two atoms of the upper terrace's last dimer (bare Si and bare Si)", "r²SCAN+rVV10": -0.33, "CCSD(T) on a cluster": -0.2, "HSE06-D3(BJ)": -0.42, "rev-vdW-DF2": -0.33, "RPBE": 0.06, "ωB97M-V on a cluster": -0.4}, {"member": "at two neighbouring rebonded atoms at a step's foot (bare Si and bare Si)", "note": "Its own record lists a doubt.", "r²SCAN+rVV10": -0.31, "HSE06-D3(BJ)": -0.46, "rev-vdW-DF2": -0.53, "RPBE": 0.11}], "agreement": {"margin": 0.03, "all methods but CCSD(T) on a cluster and RPBE and ωB97M-V on a cluster": {"on_each_member's_sign": {"agree": 2, "disagree": 0}, "on_each_pair's_order": {"agree": 0, "disagree": 0, "too_close_to_tell": 1}}, "all methods": {"on_each_member's_sign": {"agree": 0, "disagree": 2}, "on_each_pair's_order": {"agree": 0, "disagree": 1}}, "HSE06-D3(BJ) against r²SCAN+rVV10": {"on_each_member's_sign": {"agree": 2, "disagree": 0}, "on_each_pair's_order": {"agree": 0, "disagree": 0, "too_close_to_tell": 1}, "mean_difference": -0.12, "mean_absolute_difference_as_percent_of_the_mean_size": 37.5, "mean_absolute_difference_in_changes_between_members_as_percent_of_their_mean_size": null}, "rev-vdW-DF2 against r²SCAN+rVV10": {"on_each_member's_sign": {"agree": 2, "disagree": 0}, "on_each_pair's_order": {"agree": 0, "disagree": 0, "too_close_to_tell": 1}, "mean_difference": -0.11, "mean_absolute_difference_as_percent_of_the_mean_size": 34.4, "mean_absolute_difference_in_changes_between_members_as_percent_of_their_mean_size": null}, "RPBE against r²SCAN+rVV10": {"on_each_member's_sign": {"agree": 0, "disagree": 2}, "on_each_pair's_order": {"agree": 0, "disagree": 0, "too_close_to_tell": 1}, "mean_difference": 0.405, "mean_absolute_difference_as_percent_of_the_mean_size": 126.6, "mean_absolute_difference_in_changes_between_members_as_percent_of_their_mean_size": null}}}, {"quantity": "the reaction energy, in eV", "methods_and_checks": [{"for": ["at the two atoms of the upper terrace's last dimer (bare Si and bare Si)"], "about": "Plane-wave PAW DFT on slabs in the DFT code, with no zero-point terms. A learned potential proposed the structures, r²SCAN+rVV10 converged them, and any other method is a single point on those. This sort of step missed our check against measurements. Against 3 measured activation energies of hydrides' and HCl's sticking on Si(001) and Ge(001), with zero-point terms added and the lowest of our mechanisms for each, r²SCAN+rVV10 was off by 0.33 eV on average (98% of their mean size), and too low in each. On the same structures the error was 0.26 eV (77%) in HSE06-D3(BJ), 0.21 eV (62%) in rev-vdW-DF2, 0.19 eV (57%) in RPBE. An apparent activation energy of sticking is only a rough measure of the saddle's energy from the gas. RPBE has no dispersion term, so can put a state that dispersion binds, as it does a large adsorbed molecule, far too high. The methods' agreement is therefore also counted without it. A value “on a cluster” is a hybrid's on the slab, corrected to the named method on a cluster that is cut from it, and so isn't independent of that hybrid's."}, {"for": ["at two neighbouring rebonded atoms at a step's foot (bare Si and bare Si)"], "about": "Plane-wave PAW DFT on slabs in the DFT code, with no zero-point terms. A learned potential proposed the structures, r²SCAN+rVV10 converged them, and any other method is a single point on those. This sort of step missed our check against measurements. Against 3 measured activation energies of hydrides' and HCl's sticking on Si(001) and Ge(001), with zero-point terms added and the lowest of our mechanisms for each, r²SCAN+rVV10 was off by 0.33 eV on average (98% of their mean size), and too low in each. On the same structures the error was 0.26 eV (77%) in HSE06-D3(BJ), 0.21 eV (62%) in rev-vdW-DF2, 0.19 eV (57%) in RPBE. An apparent activation energy of sticking is only a rough measure of the saddle's energy from the gas. RPBE has no dispersion term, so can put a state that dispersion binds, as it does a large adsorbed molecule, far too high. The methods' agreement is therefore also counted without it."}], "members": [{"member": "at the two atoms of the upper terrace's last dimer (bare Si and bare Si)", "r²SCAN+rVV10": -2.29, "CCSD(T) on a cluster": -2.22, "HSE06-D3(BJ)": -2.39, "rev-vdW-DF2": -2.11, "RPBE": -1.77, "ωB97M-V on a cluster": -2.38}, {"member": "at two neighbouring rebonded atoms at a step's foot (bare Si and bare Si)", "note": "Its own record lists a doubt.", "r²SCAN+rVV10": -2.54, "HSE06-D3(BJ)": -2.69, "rev-vdW-DF2": -2.52, "RPBE": -2.02}], "agreement": {"margin": 0.03, "all methods but CCSD(T) on a cluster and RPBE and ωB97M-V on a cluster": {"on_each_member's_sign": {"agree": 2, "disagree": 0}, "on_each_pair's_order": {"agree": 1, "disagree": 0}}, "all methods": {"on_each_member's_sign": {"agree": 2, "disagree": 0}, "on_each_pair's_order": {"agree": 1, "disagree": 0}}, "HSE06-D3(BJ) against r²SCAN+rVV10": {"on_each_member's_sign": {"agree": 2, "disagree": 0}, "on_each_pair's_order": {"agree": 1, "disagree": 0}, "mean_difference": -0.125, "mean_absolute_difference_as_percent_of_the_mean_size": 5.2, "mean_absolute_difference_in_changes_between_members_as_percent_of_their_mean_size": 20.0}, "rev-vdW-DF2 against r²SCAN+rVV10": {"on_each_member's_sign": {"agree": 2, "disagree": 0}, "on_each_pair's_order": {"agree": 1, "disagree": 0}, "mean_difference": 0.1, "mean_absolute_difference_as_percent_of_the_mean_size": 4.1, "mean_absolute_difference_in_changes_between_members_as_percent_of_their_mean_size": 64.0}, "RPBE against r²SCAN+rVV10": {"on_each_member's_sign": {"agree": 2, "disagree": 0}, "on_each_pair's_order": {"agree": 1, "disagree": 0}, "mean_difference": 0.52, "mean_absolute_difference_as_percent_of_the_mean_size": 21.5, "mean_absolute_difference_in_changes_between_members_as_percent_of_their_mean_size": 0.0}}}]}